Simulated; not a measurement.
{"formula": "Yb3Cu2O4Br2", "space_group": "I4/mmm", "property": "a calculation that gave no result", "of": {"calculation": "a metal's optical spectrum", "settings": {"wavelength": 633, "thickness": 10, "windows": true}}, "method": {"name": "a metal's optical spectrum, for the crystal as relaxed in r²SCAN+rVV10", "program": "dft"}, "notes": ["The remaining notes are on the crystal's structure and ground state.", "r²SCAN+rVV10 can give a metal moments that are too large, or that the real one lacks, and can choose the wrong order."], "caution": "The crystal's structure or ground state is in some doubt; see the notes after the results.", "structure": {"cell": {"a": 3.878, "c": 22.774}, "sites": [["Yb", "2a", 0, 0, 0], ["Yb", "4e", 0, 0, 0.1334], ["Cu", "4e", 0, 0, 0.4386], ["O", "8g", 0, 0.5, 0.0687], ["Br", "4e", 0, 0, 0.3048]], "relaxed_in": "r²SCAN+rVV10", "starting_structure": "a calculated one from the Alexandria database"}, "ground_state": {"method": "r²SCAN+rVV10", "program": "dft", "energy_above_hull_meV_per_atom": 251, "magnetic_order": "ferromagnetic", "kind_of_order_is_decided_in_this_method": false}, "notes_on_the_results": {"notes": ["The electrons settled in another state when the spectrum was calculated.", "The remaining notes are on the crystal's structure and ground state.", "r²SCAN binds trivalent Yb too weakly, by about 0.6 eV for each Yb atom beyond its usual error, and divalent YbCl₂ by 0.4, in our tests against measurement. It also puts Yb's filled 4f levels too high, which narrows the gap of a compound of divalent Yb or closes it. r²SCAN binds monovalent Cu in oxides too weakly against divalent Cu and the metal, by about 0.1 eV for each Cu atom in our test against measurement. So it makes Cu₂O unstable against CuO and Cu, though the real one is stable. r²SCAN binds monovalent Cu in halides too weakly against divalent Cu and the metal, by 0.3 to 0.5 eV for each Cu atom in our tests against measurement. So it makes the real CuCl, CuBr and CuI unstable, and halides with less Cu too stable.", "The magnetic order is undecided, since the lowest states are too close to rank with confidence.", "With an open 4f shell on Yb, the crystal may really have a gap: in our tests r²SCAN left none in NaYbS₂, to which HSE06 gave 2.2 eV."]}, "run_times": {"this_calculation": ["r²SCAN+rVV10 single point with independent-particle optics (11 atoms, 1,600 k-points, 67 empty bands, k·p interpolation between the k-points, spin-polarised): 30 min on 16 vCPUs (Intel Xeon)."]}}